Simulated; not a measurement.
{"formula": "Na3Cr2MoO6", "space_group": "C2/m", "property": "magnetic ground state among collinear orders", "method": {"name": "r²SCAN+U (U = 1 eV on Cr and 2.7 eV on Mo)", "program": "dft", "known_error": "On oxides and halides with a U in our tests, it told rightly whether a magnet has a net moment or is an antiferromagnet in 158 of 184, missed measured ordered moments by 0.3 μB on average, and gave an order to 10 of 11 that really have none. Its competing phases and elements may have used any of our builds. Put on one zero, their energies agreed within 0.13 meV per atom in nine of ten, but about one magnetic run in fifty ended in another state."}, "notes": ["The moments are spins alone, and a site's is that within a sphere whose radius is about 0.4 of its atom's shortest bond. That holds only a third to three quarters of a 4d or 5d ion's spin.", "The gap in r²SCAN+U may be too narrow, but a U on Mo or W can also open a gap in a crystal that is really a metal."], "caution": "Some of these results are doubtful; see the notes after them.", "structure": {"cell": {"a": 5.265, "b": 9.122, "c": 5.616, "beta": 108.25}, "sites": [["Na", "2a", 0, 0, 0], ["Na", "4g", 0, 0.3336, 0], ["Cr", "4h", 0, 0.1668, 0.5], ["Mo", "2d", 0, 0.5, 0.5], ["O", "4i", 0.2181, 0, 0.7038], ["O", "8j", 0.2426, 0.325, 0.7028]], "relaxed_in": "r²SCAN+U (U = 1 eV on Cr and 2.7 eV on Mo)", "starting_structure": "a calculated one from the Alexandria database"}, "values": {"magnetic_order": "ferrimagnetic", "kind_of_order_is_decided_in_this_method": false, "net_moment_μB_per_formula_unit": 3.0, "magnetisation_T": 0.27, "site_moments_μB": {"Cr": 2.45, "Mo": -1.71}, "list_of_orders": [{"order": "the ground state's order (spins opposed in none of the Cr–Cr pairs at 3.08 Å, all of the Cr–Mo pairs at 3.08 Å, none of the Cr–Cr pairs at 5.57 Å and all of the Cr–Mo pairs at 5.57 Å)", "energy_meV_per_magnetic_atom": -65}, {"order": "spins opposed in none of the Cr–Cr pairs at 3.08 Å, all of the Cr–Mo pairs at 3.08 Å, all of the Cr–Cr pairs at 5.57 Å and none of the Cr–Mo pairs at 5.57 Å", "energy_meV_per_magnetic_atom": -65}, {"order": "spins opposed in 2/3 of the Cr–Cr pairs at 3.08 Å, 2/3 of the Cr–Mo pairs at 3.08 Å, half of the Cr–Cr pairs at 5.57 Å and none of the Cr–Mo pairs at 5.57 Å", "energy_meV_per_magnetic_atom": -39}, {"order": "spins opposed in all of the Cr–Cr pairs at 3.08 Å, half of the Cr–Mo pairs at 3.08 Å, half of the Cr–Cr pairs at 5.57 Å and half of the Cr–Mo pairs at 5.57 Å", "energy_meV_per_magnetic_atom": -28}, {"order": "parallel spins", "energy_meV_per_magnetic_atom": 0}]}, "ground_state": {"method": "r²SCAN+U", "program": "dft", "energy_above_hull_meV_per_atom": 5}, "notes_on_the_results": {"notes": ["By their coarse meshes of k-points, the list's energies can be several meV off.", "The magnetic order is undecided, since the lowest states are too close to rank with confidence. One of them has opposed spins and no net moment, and the values are for another. Spins are opposed in all of the Cr–Mo pairs at 3.04 Å.", "This is the lowest state found from 15 collinear starts. The list's distances and energies, per Cr or Mo atom, are from rougher runs with fewer k-points, on the structure relaxed from parallel spins. With the two compared states relaxed and with the full k-points, this state lies 81 meV per Cr or Mo atom below parallel spins. The gap depends on the order: in r²SCAN+U and on the same k-points, another state, with opposed spins and no net moment, has a gap that is 0.18 eV wider. The list leaves out further states, from −39 up."]}}